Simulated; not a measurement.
{"material": "amorphous Y₀.₆Zr₀.₄O₁.₇ on InGaP₂", "family": "amorphous insulators on silicon, germanium and other cubic channels", "design": {"channel": "InGaP2", "host": "Y", "guest": "Zr", "share": 0.4, "nitrogen": 0}, "what": "one cell of amorphous Y₀.₆Zr₀.₄O₁.₇", "formula": "Y22Zr15O63", "method": "Quenched from the melt with the learned potential PET-MAD, which also gave the vibrations, and relaxed with its cell in r²SCAN (our DFT code). The gap with vibrations is from one snapshot, so its difference from the gap at rest is noisy. A gap is at Γ. It passes over one filled level for every 20 anions, and up to as many empty ones that are spread over fewer than ten atoms. The optical permittivity is from r²SCAN in VASP.", "check_against_measurements": {"summary": "This method failed its check, against internal photoemission from one group on 12 channels and photoemission from seven groups on silicon. Between channels, a change in the insulator's conduction edge over the channel's valence edge was 0.68 eV off (root mean square), where 0.5 was allowed and predicting no change gives 0.70. A change of insulator was 0.69 eV off for electrons, against 0.64, and 0.87 for holes, against 0.92. Without silica, both were about twice as far off as predicting no change. Against internal photoemission, the conduction edges of insulators other than silica lay 0.5 eV too low on silicon, on average, and 0.5 eV too high on germanium. Barriers for holes were 0.7 eV too high on average, and Al₂O₃'s and HfO₂'s on silicon 0.9 to 2.3 eV too high. Nine of the alloy channels weren't compared, SiGe among them. The channel's gap, which the barrier for electrons subtracts, is unchecked, as are the density, the permittivity and the bonds.", "properties": {}}, "caveats": ["By our own rule, a cell is partly crystallised if its cations' strongest Bragg peak is over half a perfect crystal's. Glassy ones have 0.15 to 0.4 of it, and some lie between.", "The hybrid's gaps of these glasses can miss those of real films by about 2 eV either way. Silica's is 9.9 eV against a measured 8.9 (Afanas'ev and Stesmans, 2000)."], "quench_ps": 14.1, "partly_crystallised": false, "density_g_cm3": 5.152, "optical_permittivity_zz": 3.979, "gap_ev": {"r2scan": 4.262, "hse06": 5.307, "dielectric_dependent_pbe0": 6.085, "dielectric_dependent_pbe0_with_vibrations": 5.913}, "cations": {"Y": {"anions_around": 6.727, "median_bond_angstrom": 2.327}, "Zr": {"anions_around": 6.133, "median_bond_angstrom": 2.112}}, "largest_force_left_ev_angstrom": 0.067, "structure_from_learned_potential": {"lattice_angstrom": [[11.2, 0.0, 0.0], [0.0, 11.2, 0.0], [0.0, 0.0, 11.2]], "sites_fractional": [["O", 0.6252, 0.9444, 0.9616], ["Y", 0.5592, 0.5535, 0.117], ["Y", 0.6632, 0.6941, 0.3792], ["O", 0.0781, 0.0716, 0.6031], ["Y", 0.3595, 0.717, 0.6117], ["O", 0.9429, 0.6599, 0.7335], ["O", 0.5248, 0.6147, 0.5304], ["Y", 0.5374, 0.2379, 0.2538], ["O", 0.1829, 0.3834, 0.8399], ["Zr", 0.7462, 0.2796, 0.4659], ["Y", 0.7783, 0.9959, 0.3229], ["O", 0.9535, 0.9353, 0.8571], ["O", 0.9424, 0.4492, 0.0019], ["O", 0.4546, 0.9081, 0.329], ["O", 0.1523, 0.8918, 0.955], ["Y", 0.5404, 0.903, 0.1503], ["O", 0.9548, 0.9915, 0.3943], ["O", 0.6636, 0.194, 0.8889], ["Y", 0.0143, 0.1725, 0.4297], ["O", 0.641, 0.077, 0.1849], ["O", 0.2978, 0.6323, 0.4243], ["Y", 0.8347, 0.7289, 0.1283], ["O", 0.9825, 0.6166, 0.1996], ["O", 0.9088, 0.8891, 0.6279], ["O", 0.7041, 0.652, 0.001], ["O", 0.0595, 0.4078, 0.5965], ["O", 0.4954, 0.6467, 0.2827], ["O", 0.4219, 0.1377, 0.4082], ["O", 0.3376, 0.9328, 0.13], ["Zr", 0.0215, 0.0005, 0.0257], ["Zr", 0.0892, 0.5793, 0.061], ["Zr", 0.3164, 0.5114, 0.8162], ["O", 0.421, 0.422, 0.2335], ["O", 0.0866, 0.4136, 0.3482], ["O", 0.7023, 0.828, 0.2409], ["O", 0.661, 0.1272, 0.419], ["Zr", 0.9343, 0.0504, 0.7172], ["O", 0.4511, 0.4115, 0.7325], ["Y", 0.3017, 0.0821, 0.9939], ["O", 0.9603, 0.6983, 0.9729], ["O", 0.1618, 0.833, 0.6858], ["O", 0.2274, 0.679, 0.1258], ["O", 0.1329, 0.128, 0.0882], ["Zr", 0.9182, 0.5466, 0.5827], ["Y", 0.308, 0.7783, 0.9718], ["O", 0.2573, 0.5518, 0.6494], ["Zr", 0.5573, 0.0478, 0.8121], ["Y", 0.4401, 0.2698, 0.5702], ["Y", 0.7471, 0.0827, 0.0284], ["O", 0.2006, 0.897, 0.3542], ["Zr", 0.0528, 0.7745, 0.8213], ["Zr", 0.1704, 0.5064, 0.4849], ["O", 0.7587, 0.0764, 0.7371], ["Y", 0.8999, 0.45, 0.2678], ["O", 0.6953, 0.6678, 0.7559], ["O", 0.0492, 0.6472, 0.4947], ["Zr", 0.129, 0.2737, 0.7108], ["Zr", 0.5336, 0.3354, 0.9284], ["O", 0.6764, 0.4182, 0.8513], ["O", 0.9197, 0.1462, 0.992], ["O", 0.3152, 0.3918, 0.4488], ["O", 0.4833, 0.7392, 0.0538], ["Zr", 0.4443, 0.5056, 0.3905], ["Y", 0.5803, 0.7614, 0.8799], ["O", 0.4099, 0.6804, 0.8021], ["O", 0.9571, 0.2377, 0.783], ["Y", 0.3162, 0.7601, 0.2755], ["O", 0.4319, 0.4841, 0.9641], ["Y", 0.2424, 0.327, 0.2469], ["Y", 0.0548, 0.2875, 0.9775], ["O", 0.7382, 0.5752, 0.2382], ["Y", 0.8325, 0.5596, 0.8783], ["Y", 0.622, 0.5046, 0.6691], ["Y", 0.2728, 0.0178, 0.6965], ["O", 0.1648, 0.1321, 0.8405], ["O", 0.2673, 0.2115, 0.6277], ["O", 0.1553, 0.4119, 0.0972], ["O", 0.8825, 0.9406, 0.1233], ["Y", 0.5261, 0.9863, 0.5009], ["O", 0.4792, 0.0992, 0.6601], ["O", 0.442, 0.1813, 0.9012], ["Zr", 0.774, 0.2713, 0.7552], ["O", 0.1784, 0.6425, 0.8911], ["O", 0.3636, 0.9009, 0.5672], ["O", 0.8668, 0.207, 0.5746], ["O", 0.6476, 0.3033, 0.6296], ["Y", 0.0668, 0.8636, 0.4977], ["O", 0.5702, 0.3697, 0.4208], ["O", 0.8584, 0.247, 0.3178], ["O", 0.3684, 0.1722, 0.173], ["O", 0.8293, 0.4471, 0.7032], ["Zr", 0.3074, 0.0419, 0.2998], ["O", 0.6907, 0.8723, 0.4788], ["O", 0.7793, 0.6591, 0.5366], ["Zr", 0.7511, 0.8072, 0.6385], ["O", 0.3935, 0.9511, 0.8581], ["O", 0.1819, 0.1632, 0.3395], ["O", 0.6034, 0.8865, 0.7153], ["O", 0.8321, 0.448, 0.4504], ["O", 0.6013, 0.345, 0.0932]]}, "structure_after_r2scan": {"lattice_angstrom": [[11.232, -0.02, -0.048], [-0.02, 10.813, -0.059], [-0.048, -0.059, 11.496]], "sites_fractional": [["O", 0.6212, 0.9542, 0.9608], ["Y", 0.5628, 0.549, 0.1195], ["Y", 0.6749, 0.6878, 0.3832], ["O", 0.0787, 0.0786, 0.6109], ["Y", 0.3694, 0.7286, 0.6223], ["O", 0.9646, 0.6461, 0.7422], ["O", 0.5247, 0.6139, 0.5316], ["Y", 0.5328, 0.2365, 0.2566], ["O", 0.1742, 0.3905, 0.8406], ["Zr", 0.7411, 0.2828, 0.4649], ["Y", 0.792, 0.0043, 0.3179], ["O", 0.9589, 0.9438, 0.8524], ["O", 0.9459, 0.4513, 0.9908], ["O", 0.4506, 0.9106, 0.3246], ["O", 0.1529, 0.8934, 0.9604], ["Y", 0.547, 0.8992, 0.1562], ["O", 0.9584, 0.9983, 0.4121], ["O", 0.6643, 0.1904, 0.8532], ["Y", 0.0218, 0.1886, 0.4393], ["O", 0.6417, 0.0763, 0.1888], ["O", 0.3002, 0.6346, 0.4254], ["Y", 0.8386, 0.7261, 0.1329], ["O", 0.9868, 0.6117, 0.1969], ["O", 0.9183, 0.8709, 0.6266], ["O", 0.7065, 0.6497, 0.005], ["O", 0.0578, 0.4042, 0.5947], ["O", 0.5043, 0.6514, 0.2845], ["O", 0.4178, 0.1449, 0.4039], ["O", 0.3416, 0.9267, 0.1273], ["Zr", 0.0081, 0.9929, 0.0283], ["Zr", 0.0876, 0.5777, 0.0567], ["Zr", 0.3142, 0.5116, 0.8166], ["O", 0.4281, 0.4223, 0.2316], ["O", 0.0883, 0.4073, 0.3571], ["O", 0.708, 0.8258, 0.2486], ["O", 0.6572, 0.128, 0.4149], ["Zr", 0.9246, 0.039, 0.7042], ["O", 0.4551, 0.4076, 0.7399], ["Y", 0.2975, 0.0777, 0.9935], ["O", 0.9628, 0.7085, 0.9762], ["O", 0.1716, 0.8342, 0.6945], ["O", 0.2318, 0.669, 0.1248], ["O", 0.1268, 0.1221, 0.0815], ["Zr", 0.9227, 0.559, 0.5863], ["Y", 0.3104, 0.7762, 0.9782], ["O", 0.2659, 0.5521, 0.6492], ["Zr", 0.5508, 0.0368, 0.8038], ["Y", 0.4369, 0.2769, 0.5702], ["Y", 0.7174, 0.1355, 0.0295], ["O", 0.1955, 0.8941, 0.3414], ["Zr", 0.0611, 0.7793, 0.8232], ["Zr", 0.1756, 0.5051, 0.4914], ["O", 0.7443, 0.0169, 0.7159], ["Y", 0.9073, 0.446, 0.2749], ["O", 0.7072, 0.6849, 0.7639], ["O", 0.0545, 0.6512, 0.4963], ["Zr", 0.1232, 0.2722, 0.7155], ["Zr", 0.5312, 0.3372, 0.9094], ["O", 0.6801, 0.4253, 0.847], ["O", 0.9032, 0.1475, 0.0085], ["O", 0.3185, 0.3921, 0.4433], ["O", 0.4882, 0.7322, 0.0555], ["Zr", 0.4471, 0.5113, 0.3896], ["Y", 0.5819, 0.76, 0.8883], ["O", 0.414, 0.6767, 0.8083], ["O", 0.95, 0.2263, 0.7872], ["Y", 0.3146, 0.7559, 0.2738], ["O", 0.4291, 0.4774, 0.9653], ["Y", 0.242, 0.3296, 0.2465], ["Y", 0.0506, 0.281, 0.9754], ["O", 0.7419, 0.5651, 0.2384], ["Y", 0.8375, 0.5668, 0.8782], ["Y", 0.6281, 0.5192, 0.6721], ["Y", 0.2734, 0.0241, 0.6986], ["O", 0.1753, 0.1405, 0.8409], ["O", 0.2634, 0.225, 0.6277], ["O", 0.1457, 0.4043, 0.102], ["O", 0.8987, 0.928, 0.1469], ["Y", 0.5171, 0.9886, 0.4929], ["O", 0.4723, 0.1013, 0.6569], ["O", 0.4467, 0.1735, 0.9028], ["Zr", 0.7774, 0.2809, 0.7416], ["O", 0.1825, 0.642, 0.8941], ["O", 0.3416, 0.9086, 0.5509], ["O", 0.8542, 0.2009, 0.583], ["O", 0.6455, 0.314, 0.6213], ["Y", 0.0828, 0.8704, 0.5], ["O", 0.5761, 0.3743, 0.413], ["O", 0.86, 0.2389, 0.3259], ["O", 0.3623, 0.1725, 0.1723], ["O", 0.8287, 0.4538, 0.7009], ["Zr", 0.3034, 0.0407, 0.2941], ["O", 0.6838, 0.8743, 0.4797], ["O", 0.7745, 0.6604, 0.551], ["Zr", 0.7368, 0.829, 0.6415], ["O", 0.3868, 0.9451, 0.8544], ["O", 0.1768, 0.1627, 0.3363], ["O", 0.5624, 0.867, 0.7021], ["O", 0.8393, 0.4507, 0.4518], ["O", 0.6103, 0.3166, 0.075]]}, "run_times": ["r²SCAN and HSE06 on the channel's crystal in our DFT code (8 atoms): 85 s on 16 vCPUs (Intel Xeon).", "melt, quench and vibrations of the glass with PET-MAD, 6 runs (100 atoms): 1,414 to 1,990 s each on 4 vCPUs (AMD EPYC).", "r²SCAN relaxation of the glass in our DFT code, 6 runs (100 atoms): 198 to 527 s each on 16 vCPUs (AMD EPYC, Intel Xeon).", "levels of the glass in our DFT code, once with HSE06 and twice with dielectric-dependent PBE0, 6 runs (100 atoms): 188 to 588 s each on 16 vCPUs (AMD EPYC, Intel Xeon).", "melt and quench of the insulator on the channel with PET-MAD, 10 runs (227 atoms): 833 to 1,449 s each on 16 vCPUs (AMD EPYC).", "r²SCAN relaxation of the stack in our DFT code, 10 runs (227 atoms): 212 to 388 s each on 16 vCPUs (AMD EPYC, Intel Xeon)."]}